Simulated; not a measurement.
{"formula": "InAlN2", "space_group": "Pmc2_1", "property": "surface energy and band edges", "of": {"face": "(1 0 0)", "terminations": ["AlN, with InN at 1.65 Å beneath it as cut", "InN, with AlN at 1.65 Å beneath it as cut"]}, "method": {"name": "r²SCAN on a slab, with HSE06 for the band edges that are marked so", "program": "dft", "known_error": "In our tests on ten faces, ionisation energies were on average 0.4 eV off in HSE06 and 0.8 in r²SCAN, and up to 1.1 and 1.7 too low (MgO), and seven faces' affinities 0.3 and 0.4 eV off on average, and up to 0.9 and 1.2; the surface energy is untested."}, "notes": ["The band edges are the crystal's own, and leave out the face's states in the gap, which either side may hold.", "The cut breaks 6.5 Al–N (1.93 Å) and 6.5 In–N (2.13 Å) bonds per nm², for the two new faces together.", "The slab's two sides differ, so its energy and stress are their means, and any pair of numbers is in the order of the terminations.", "The slab is bare and stoichiometric. A learned potential (PET-OMat) chose its cut and starting positions, from which r²SCAN relaxed it, with its middle held. A reconstruction may have been missed.", "The remaining notes are on the crystal's structure and ground state.", "The gap in r²SCAN is typically 20 to 30% too narrow, by our tests."], "values": {"mean_surface_energy_J_per_m2": 1.83, "ionisation_energy_eV": [6.13, 5.12], "electron_affinity_eV": [4.35, 3.35], "ionisation_energy_hse06_eV": [6.61, 5.46], "electron_affinity_hse06_eV": [4.1, 2.95], "empty_surface_states_below_conduction_bottom_eV": 0.16, "mean_tensile_surface_stress_averaged_over_directions_N_per_m": -0.5, "outer_atoms_move_out_from_slab_middle_A": [{"Al": -0.28, "N": 0.04}, {"In": -0.09, "N": -0.08}]}, "structure": {"cell": {"a": 3.294, "b": 5.771, "c": 5.372}, "sites": [["In", "2a", 0, 0.176, 0], ["Al", "2b", 0.5, 0.3394, 0.4984], ["N", "2a", 0, 0.1893, 0.5937], ["N", "2b", 0.5, 0.3659, 0.1484]], "relaxed_in": "r²SCAN", "starting_structure": "an ordered model of a disordered alloy, made by putting other elements into a structure from the Materials Project or the Crystallography Open Database and relaxing it with the learned potential PET-OMat", "slab": {"atoms": 48, "thickness_A": 19.8, "surface_cell": {"a": 5.37, "b": 5.77, "gamma": 90.0}}}, "ground_state": {"method": "r²SCAN", "program": "dft", "energy_above_hull_meV_per_atom": 39, "magnetic_order": "none"}, "notes_on_the_results": {"notes": ["The remaining notes are on the crystal's structure and ground state.", "Another structure of this formula, one from the Materials Project in space group Pna2_1, lies 26 meV per atom below the crystal."]}, "run_times": {"this_property": ["The learned potential PET-OMat, first guess at the structure, which DFT may not use (8 atoms): 14 s on 4 vCPUs (AMD EPYC).", "The learned potential PET-OMat, screening and relaxations of candidate slabs, 3 runs (at most 128 atoms): from 30 s (1 face) to 4.2 min (13 faces) on 16 vCPUs, summing to 5.3 min.", "r²SCAN relaxation in a fixed cell, 6 runs (cell with vacuum): from 8 s (24 atoms, 15 k-points, 5 steps) to 15 s (48 atoms, 9 k-points, 4 steps) on 16 vCPUs (AMD EPYC), summing to 76 s.", "r²SCAN single point, 10 runs: from 7 s (8 atoms, 140 k-points) to 39 s (32 atoms, 28 k-points, cell with vacuum) on 4 vCPUs (AMD EPYC), summing to 3.4 min.", "r²SCAN single point, 3 runs (48 atoms, 16 k-points, cell with vacuum): 16 to 20 s each on 16 vCPUs (AMD EPYC), summing to 53 s.", "r²SCAN single point with band energies, 3 runs (cell with vacuum): from 28 s (48 atoms, 16 k-points, bands at 28 k-points) to 30 s (48 atoms, 16 k-points, bands at 22 k-points) on 16 vCPUs (AMD EPYC), summing to 88 s.", "r²SCAN single point with band energies, 2 runs (8 atoms, bands at 1 k-point): 6 s (72 k-points) and 7 s (108 k-points) on 4 vCPUs (AMD EPYC).", "HSE06 single point with band energies (8 atoms, 108 k-points, bands at 2 k-points): 16 s on 16 vCPUs (AMD EPYC).", "HSE06 single point, 3 runs (cell with vacuum): from 59 s (24 atoms, 12 k-points) to 2.5 min (32 atoms, 6 k-points) on 16 vCPUs (AMD EPYC), summing to 5.8 min.", "Together these used 4.3 vCPU-hours.", "These runs were for 3 cuts of its faces together."]}}